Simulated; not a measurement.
{"formula": "LaYMg14", "space_group": "Amm2", "property": "Bader charges", "method": {"name": "r²SCAN, with Bader's analysis of the density", "program": "our DFT code", "known_error": "In our tests on over 100 crystals, our DFT code's and VASP's mean charges of an element differed by 0.01 e in the median, and by about 0.3 e at most, in perchlorates, where our DFT code's match a calculation with all the electrons."}, "notes": ["Sites are numbered by element in the order of the structure's list, and are given only where an element's atoms differ by 0.05 e or more.", "A Bader charge is not an oxidation state: in a salt it's usually smaller, and in an alloy it also counts how the atoms share the space.", "Our own script averages the atoms' charges, and gives any maximum of the density on a bond between two like atoms of a non-metal or metalloid to those atoms.", "Electrons between the atoms, as in an electride, count as an atom's unless the density has a maximum there."], "caution": "The crystal's structure or ground state is in some doubt; see the notes after the results.", "values": {"mean_charges_e": {"La": -0.02, "Y": 0.7, "Mg": -0.05}, "charges_of_unlike_sites_e": {"Mg1": -0.38, "Mg2": -0.15, "Mg3": 0.36, "Mg4": 0.31, "Mg5": -0.32, "Mg6": -0.25, "Mg7": -0.09}, "mean_basin_volumes_Å3": {"La": 34.6, "Y": 25.3, "Mg": 23.9}}, "structure": {"cell": {"a": 10.459, "b": 7.049, "c": 10.718}, "sites": [["La", "2a", 0, 0, 0], ["Y", "2a", 0, 0, 0.4974], ["Mg", "2b", 0.5, 0, 0.4257], ["Mg", "2b", 0.5, 0, 0.9263], ["Mg", "4c", 0.2457, 0, 0.7411], ["Mg", "4c", 0.2463, 0, 0.2452], ["Mg", "4d", 0, 0.249, 0.7499], ["Mg", "4e", 0.5, 0.249, 0.6827], ["Mg", "8f", 0.2683, 0.2492, 0.4913]], "relaxed_in": "r²SCAN", "starting_structure": "a calculated one from the Alexandria database"}, "ground_state": {"method": "r²SCAN", "program": "our DFT code", "energy_above_hull_meV_per_atom": 99, "magnetic_order": "none"}, "notes_on_the_results": {"notes": ["The remaining notes are on the crystal's structure and ground state.", "Started from a learned potential's guess instead, DFT relaxes the crystal into another form, with space group P4/mmm and 24.36 Å³ per atom, which is 56 meV per atom lower, and which the energy above the hull doesn't count."]}, "run_times": {"this_property": ["Our DFT code, r²SCAN single point with Bader charges (16 atoms, 640 k-points): 45 s on 16 vCPUs (Intel Xeon)."]}}